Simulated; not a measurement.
{"formula": "CaCo6Ga12", "space_group": "R-3m", "property": "magnetic ground state among collinear orders", "method": {"name": "r²SCAN", "program": "dft", "known_error": "On metals of V to Ni other than oxides and halides in our tests, it told rightly whether a magnet has a net moment or is an antiferromagnet in 82 of 96, made strong magnets' net moments 14% too large on average, and gave moments to 13 of 22 that have no magnetic order. Its competing phases and elements may have used any of our builds. Put on one zero, their energies agreed within 0.13 meV per atom in nine of ten, but about one magnetic run in fifty ended in another state."}, "notes": ["The moments are spins alone, and a site's is that within a sphere whose radius is about 0.4 of its atom's shortest bond.", "r²SCAN puts the magnetic metals Cr, Fe and Co too low in energy beside many of their compounds, so one that has been made can seem unstable, most of all where that element is among its competing phases.", "Plain r²SCAN's moments in the antiferromagnetic metals that we tested were about right where the measured ones are large, but 1 to 2 μB too high where those are about 2 μB or less. Plain r²SCAN also gives moments, small or large, to many metals that have no magnetic order."], "caution": "Some of these results are doubtful; see the notes after them.", "values": {"magnetic_order": "antiferromagnetic", "kind_of_order_is_decided_in_this_method": true, "net_moment_μB_per_formula_unit": 0.0, "site_moments_μB": {"Co": [0.72, -0.72]}, "list_of_orders": [{"order": "the ground state's order (spins opposed in all of the Co–Co pairs at 3.90 Å)", "energy_meV_per_magnetic_atom": -9.1}, {"order": "no moments", "energy_meV_per_magnetic_atom": 0}]}, "structure": {"cell": {"a": 10.891, "c": 8.332}, "sites": [["Ca", "3a", 0, 0, 0], ["Co", "18h", 0.1391, 0.8609, 0.5882], ["Ga", "18g", 0.3824, 0, 0.5], ["Ga", "18h", 0.0896, 0.9104, 0.3264]], "relaxed_in": "r²SCAN", "starting_structure": "a calculated one from the Alexandria database"}, "ground_state": {"method": "r²SCAN", "program": "dft", "energy_above_hull_meV_per_atom": 122}, "notes_on_the_results": {"notes": ["By their coarse meshes of k-points, the list's energies can be several meV off.", "Spins are parallel out to 3.01 Å, and opposed in all of the Co–Co pairs at 3.89 Å and in none at 4.21 Å. The spins form (001) layers 1.3 to 1.5 Å apart, two up and two down. DFT often gives a metal weak moments that the real one lacks, so this one's may not be real.", "This is the lowest state found from 12 collinear starts. The list's distances and energies, per Co, are from rougher runs with fewer k-points, on the structure relaxed from parallel spins. With the two compared states relaxed and with the full k-points, this state lies 9.6 meV per Co below the state without moments."]}}